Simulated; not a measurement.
{"formula": "Rb2KZnF6", "space_group": "I4/m", "property": "relaxed structure and formation energy", "method": {"name": "r²SCAN", "program": "dft", "known_error": "On oxides and halides in our tests, it missed measured formation enthalpies by 0.07 eV per atom and volumes by 1% on average. Its competing phases and elements may have used any of our builds. Put on one zero, their energies agreed within 0.13 meV per atom in nine of ten, but about one magnetic run in fifty ended in another state."}, "notes": ["The hull is built from a list of measured and predicted phases of these elements, in the same method. Most of those were relaxed by a learned potential and then loosely by DFT, which in a few left the potential's cell as it was.", "The states at the Fermi level are averaged over about 0.1 eV.", "A label such as F1 counts that element's sites, in the structure's order.", "The formation energy is relative to bcc Rb, bcc K, hcp Zn and F₂ molecules.", "Without a U, r²SCAN can turn an insulating oxide or halide with moments into a metal.", "r²SCAN can give a metal moments that are too large, or that the real one lacks, and can choose the wrong order."], "caution": "Some of these results are doubtful; see the notes after them.", "structure": {"cell": {"a": 6.184, "c": 8.943}, "sites": [["Rb", "4d", 0, 0.5, 0.25], ["K", "2a", 0, 0, 0], ["Zn", "2b", 0, 0, 0.5], ["F", "4e", 0, 0, 0.2793], ["F", "8h", 0.2502, 0.3163, 0]], "relaxed_in": "r²SCAN", "before_relaxation": {"source": "a calculated one from the Alexandria database", "space_group": "P-1", "cell": {"a": 6.307, "b": 6.324, "c": 6.38, "alpha": 60.99, "beta": 60.79, "gamma": 60.13}, "sites": [["Rb", "2i", 0.2483, 0.2497, 0.2569], ["K", "1a", 0, 0, 0], ["Zn", "1h", 0.5, 0.5, 0.5], ["F", "2i", 0.24, 0.7491, 0.3238], ["F", "2i", 0.2955, 0.6591, 0.7741], ["F", "2i", 0.3064, 0.256, 0.6903]]}}, "values": {"formation_energy_eV_per_atom": -2.625, "energy_above_hull_meV_per_atom": 0, "cohesive_energy_eV_per_atom": 3.53, "band_gap_eV": 0.0, "states_at_fermi_level_per_eV_per_atom": 0.73, "unenhanced_sommerfeld_coefficient_mJ_per_K2_per_mol_of_atoms": 1.71, "density_g_per_cm3": 3.78, "volume_Å3_per_atom": 17.1, "magnetic_order": "ferromagnetic", "kind_of_order_is_decided_in_this_method": false, "net_moment_μB_per_formula_unit": 1.0, "dimensions_of_bonding": 3, "is_polar": false, "nearest_neighbours_Å": {"Zn–F": 1.92, "K–F": 2.49, "Rb–F": 2.95}, "neighbours": {"Rb": "12 F (4 at 2.95, 4 at 3.10 and 4 at 3.35 Å) [distorted RbF₁₂ cuboctahedron]", "K": "6 F (4 at 2.49 and 2 at 2.50 Å) [KF₆ octahedron]", "Zn": "6 F (4 at 1.92 and 2 at 1.97 Å) [ZnF₆ octahedron]", "F1": "1 Zn at 1.97 Å, 1 K at 2.50 Å and 4 Rb at 3.10 Å", "F2": "1 Zn at 1.92 Å, 1 K at 2.49 Å and 4 Rb (2 at 2.95 and 2 at 3.35 Å)"}, "shortest_distances_of_other_pairs_Å": {"Rb–K": 3.82, "Rb–Zn": 3.82}, "lowest_mixture_of_other_formulas": [{"formula": "Rb2ZnF5", "space_group": "P4/mmm", "share_of_atoms": 0.8, "formation_energy_eV_per_atom": -2.545, "structure_is_from": "Alexandria"}, {"formula": "KF", "space_group": "Fm-3m", "share_of_atoms": 0.2, "formation_energy_eV_per_atom": -2.929, "structure_is_from": "the Materials Project"}], "energy_above_that_mixture_meV_per_atom": -3}, "notes_on_the_results": {"notes": ["DFT reaches this structure both by itself and after a learned potential has taken the relaxation's first steps. No distortion of lower symmetry was looked for, except any that an order of spins or orbitals brings, so the crystal may be unstable against one.", "The crystal's relaxation began in space group P-1 with 10 atoms in the primitive cell, and ended within 0.03 Å of the higher symmetry of space group I4/m.", "Another structure of this formula, one from Alexandria in space group P2_1/c, is level with the crystal, and has nearly the same volume.", "The magnetic order is undecided, since the lowest states are too close to rank with confidence."]}, "run_times": {"relaxation_and_ground_state": ["The learned potential PET-MAD, first guess at the structure, which DFT may not use (10 atoms): 12 s on 4 vCPUs (AMD EPYC).", "r²SCAN single point, 3 runs (10 atoms): from 19 s (60 k-points, spin-polarised) to 27 s (48 k-points, spin-polarised) on 4 vCPUs (Intel Xeon), summing to 66 s.", "r²SCAN single point, 7 runs (spin-polarised, light settings): from 6 s to 19 s (both of those: 10 atoms, 144 k-points) on 16 vCPUs, summing to 97 s.", "r²SCAN relaxation, 7 runs: from 19 s (10 atoms, 108 k-points, spin-polarised, 4 steps) to 83 s (10 atoms, 6×6×6 k-mesh, spin-polarised, 10 steps) on 16 vCPUs, summing to 6.0 min.", "r²SCAN single point with band energies, 2 runs (10 atoms, 8×8×8 k-mesh, spin-polarised): 22 s (bands at 35 k-points) and 61 s (bands at 722 k-points) on 16 vCPUs.", "Together these used 2.5 vCPU-hours."]}}